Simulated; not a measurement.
{"formula": "BaMg2", "space_group": "Fd-3m", "property": "plasma frequency and Fermi velocity", "method": {"name": "r²SCAN", "program": "The DFT code and BoltzTraP2 26.3.1", "known_error": "In our tests on 28 metals, its plasma frequencies missed the measured ones by 13% in the median and were mostly too high, most of all in the magnets Fe and FeSn, at 1.7 and 2.6 times the measured."}, "notes": ["BoltzTraP2 interpolated the bands from 249 irreducible k-points. The sums over the Fermi surface are at 300 K, without spin–orbit coupling. The plasma frequency is Drude's, unscreened. All electrons are taken to have one mean free path λ, which isn't calculated. Correlations that make electrons heavier are left out."], "structure": {"origin_choice": 2, "cell": {"a": 9.37}, "sites": [["Ba", "8a", 0.125, 0.125, 0.125], ["Mg", "16d", 0.5, 0.5, 0.5]], "relaxed_in": "r²SCAN", "starting_structure": "a calculated one from the Open Quantum Materials Database"}, "values": {"plasma_frequency_eV": 3.46, "rms_fermi_velocity_1e5_m_per_s": 3.47, "resistivity_times_mean_free_path_1e-16_ohm_m2": 16.3}, "ground_state": {"method": "r²SCAN", "program": "dft", "energy_above_hull_meV_per_atom": 15, "magnetic_order": "none"}, "notes_on_the_results": {"notes": ["On their own k-mesh, these sums have 1.30 states per eV and atom at the Fermi level.", "The remaining notes are on the crystal's structure and ground state.", "The crystal lies 15 meV per atom above another structure of this formula, a measured one (COD 4311321) in space group P6_3/mmc."]}, "run_times": {"this_property": ["r²SCAN single point with band energies, 3 runs (6 atoms, 6×6×6 k-mesh): from 9 s (bands at 20 k-points) to 13 s (bands at 104 k-points) on 4 vCPUs (AMD EPYC), summing to 32 s.", "r²SCAN single point with band energies, 4 runs (6 atoms, 6×6×6 k-mesh): from 5 s (bands at 249 k-points) to 11 s (bands at 320 k-points) on 16 vCPUs (AMD EPYC), summing to 34 s.", "BoltzTraP2, band interpolation and Boltzmann transport, 4 runs (6 atoms, 6 bands): from 4 s (45 irreducible k-points) to 6 s (20 irreducible k-points) on 4 vCPUs (Intel Xeon), summing to 20 s.", "Together these used 13 vCPU-minutes."]}}